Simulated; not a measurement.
{"formula": "HfPtSn", "space_group": "F-43m", "property": "relaxed structure and ground state", "method": {"name": "rev-vdW-DF2", "program": "VASP 6.6.1", "in_general": "The crystal is relaxed with density functional theory in VASP, a plane-wave PAW code, using rev-vdW-DF2, a nonlocal van der Waals functional, with spin. DFT starts from a learned potential's guess (PET-MAD or PET-OMat) where that lies near the starting structure, and from the starting structure too where the guess goes far. A few collinear magnetic orders are tried wherever a moment survives, and the relaxation keeps the starting symmetry unless such an order lowers it. All this is at 0 K, for perfectly ordered crystals, without zero-point energy, spin–orbit coupling or a Hubbard U. VASP gives the energies, forces and stresses, and our own optimiser moves the atoms and the cell, with the stress corrected for the finite cutoff."}, "values": {"volume_Å3_per_atom": 21.29, "density_g_per_cm3": 12.8, "formation_energy_eV_per_atom": -0.962, "band_gap_eV": 0.89, "least_direct_gap_eV": 1.82, "magnetic_order": "none"}, "structure": {"cell": {"a": 6.345}, "sites": [["Hf", "4a", 0, 0, 0], ["Pt", "4c", 0.25, 0.25, 0.25], ["Sn", "4b", 0.5, 0.5, 0.5]], "relaxed_in": "rev-vdW-DF2", "starting_structure": "a calculated one from the Open Quantum Materials Database", "before_relaxation": {"space_group": "F-43m", "cell": {"a": 6.37}, "sites": [["Hf", "4a", 0, 0, 0], ["Pt", "4c", 0.25, 0.25, 0.25], ["Sn", "4b", 0.5, 0.5, 0.5]]}}, "notes_on_the_results": {"notes": ["Relaxed HfPtSn: space group F-43m, 3 atoms in the primitive cell, 21.29 Å³ per atom, 12.80 g/cm³", "Neighbours: Hf has 4 Pt at 2.75 Å and 6 Sn at 3.17 Å. Pt has 4 Sn at 2.75 Å and 4 Hf at 2.75 Å. Sn has 4 Pt at 2.75 Å and 6 Hf at 3.17 Å.", "Formation energy: −0.962 eV per atom, from hcp Hf (space group P6_3/mmc), fcc Pt (space group Fm-3m) and grey Sn (space group Fd-3m).", "Magnetism: no moments survive from a start with parallel spins.", "Band gap (rev-vdW-DF2): 0.89 eV, indirect, from Γ to X. The least direct gap is 1.82 eV, at X."]}, "run_times": {"this_calculation": ["The learned potential PET-MAD, first guess at the structure, which DFT may not use (3 atoms): 14 s on 4 vCPUs (AMD EPYC).", "VASP, rev-vdW-DF2 single point, 3 runs (3 atoms): from 19 s (7×7×7 k-mesh) to 82 s (4×4×4 k-mesh, spin-polarised, light settings) on 16 vCPUs, summing to 2.1 min.", "The learned potential PET-OMat, finite-difference Hessian to precondition DFT's relaxation (3 atoms): 10 s on 4 vCPUs (AMD EPYC).", "VASP, rev-vdW-DF2 relaxation (3 atoms, 5×5×5 k-mesh, 3 steps): 38 s on 16 vCPUs (AMD EPYC).", "VASP, rev-vdW-DF2 single point with band energies (3 atoms, 7×7×7 k-mesh, bands at 118 k-points): 41 s on 16 vCPUs (Intel Xeon).", "Together these used 57 vCPU-minutes."]}}